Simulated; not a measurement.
{"formula": "SnS2O6F2", "space_group": "P2_1/c", "property": "electronic permittivity and Born charges", "method": {"name": "HSE06 perturbation theory, with the ions held, on the structure from r²SCAN+rVV10", "program": "dft", "known_error": "In our tests of HSE06 on 19 crystals without moments, the electronic permittivity was typically 2% from the measured one, and at worst 35% too low."}, "notes": ["Those differ slightly, which adds to the error of any difference between the runs, and can by itself fail a check.", "The indices and the reflectance, at normal incidence, hold well below the gap and above the vibrations, and the polarisability is by Clausius and Mossotti's relation. A single permittivity is a mean over directions, and the single index and the reflectance follow from the mean electronic permittivity. The principal indices are listed lowest first, and the birefringence is their spread.", "Tensors have x along a and y in the plane of a and b, and a Born tensor is that of the atom at its site's listed position, with a row for each direction of the field. An element's sites are numbered in the structure's order.", "The structure's stability wasn't tested in HSE06.", "The values leave out spin–orbit coupling.", "The remaining notes are on the crystal's structure and ground state.", "The gap in r²SCAN+rVV10 is typically 20 to 30% too narrow, by our tests."], "caution": "Some of these results are doubtful; see the notes after them.", "values": {"electronic_permittivity": 2.68, "refractive_index": 1.64, "principal_refractive_indices": [1.6, 1.653, 1.658], "birefringence": 0.058, "reflectance_below_the_gap": 0.058, "electronic_polarisability_Å3_per_formula_unit": 13.3, "electronic_permittivity_tensor": [[2.6, 0, -0.08], [0, 2.73, 0], [-0.08, 0, 2.71]], "born_charges_e": [{"site": "Sn", "mean": 3.46, "tensor": [[3.3, 0.05, -0.23], [-0.5, 3.53, 0.54], [-0.42, 0.26, 3.55]]}, {"site": "S1", "mean": 3.88, "tensor": [[3.18, 0.13, -0.52], [0.59, 3.76, -0.15], [0.06, -0.21, 4.69]]}, {"site": "S2", "mean": 3.83, "tensor": [[3.99, -0.56, 0.1], [-0.41, 4.2, -0.12], [0.07, -0.43, 3.29]]}, {"site": "O1", "mean": -1.39, "tensor": [[-0.93, -0.49, -0.08], [-0.42, -2.15, -0.42], [-0.11, -0.48, -1.1]]}, {"site": "O2", "mean": -1.61, "tensor": [[-0.78, 0.23, 0.52], [0.29, -1.4, -0.88], [0.25, -0.94, -2.67]]}, {"site": "O3", "mean": -1.67, "tensor": [[-1.17, 0.02, 0.87], [-0.09, -0.94, -0.32], [0.85, -0.34, -2.91]]}, {"site": "O4", "mean": -1.66, "tensor": [[-2.08, 1.12, 0.12], [1.2, -2.13, 0.11], [0.03, 0.21, -0.76]]}, {"site": "O5", "mean": -1.32, "tensor": [[-1.79, 0.62, 0.14], [0.58, -1.44, -0.18], [0.07, -0.18, -0.74]]}, {"site": "O6", "mean": -1.68, "tensor": [[-1.67, 0.59, -0.52], [0.59, -2.03, 0.95], [-0.41, 0.83, -1.35]]}, {"site": "F1", "mean": -0.9, "tensor": [[-0.58, 0.08, -0.28], [0.11, -0.79, 0.49], [-0.19, 0.38, -1.31]]}, {"site": "F2", "mean": -0.93, "tensor": [[-1.48, 0.37, -0.12], [0.25, -0.6, 0.05], [-0.2, 0.04, -0.69]]}]}, "structure": {"cell": {"a": 5.161, "b": 9.409, "c": 13.729, "beta": 111.14}, "sites": [["Sn", "4e", 0.011, 0.1982, 0.1669], ["S", "4e", 0.1571, 0.1855, 0.9302], ["S", "4e", 0.4556, 0.0066, 0.6885], ["O", "4e", -0.026, 0.0654, 0.9005], ["O", "4e", 0.1113, 0.2052, 0.3512], ["O", "4e", 0.2022, 0.2435, 0.033], ["O", "4e", 0.2454, 0.0886, 0.7116], ["O", "4e", 0.3236, 0.584, 0.8259], ["O", "4e", 0.461, 0.1168, 0.2421], ["F", "4e", 0.2925, 0.5617, 0.0795], ["F", "4e", 0.4531, 0.1251, 0.9425]], "relaxed_in": "r²SCAN+rVV10", "starting_structure": "a measured one from the Crystallography Open Database"}, "ground_state": {"method": "r²SCAN+rVV10", "program": "dft", "energy_above_hull_meV_per_atom": 47, "magnetic_order": "none"}, "notes_on_the_results": {"notes": ["The field's k-mesh was a little too coarse. So HSE06's response is corrected by two thirds of the change that r²SCAN shows from that mesh to a converged one, since HSE06's electronic permittivity changed by about that share in our tests. Uncorrected, the mean electronic permittivity is 2.67.", "Light that passes straight through the layers has indices of 1.653 and 1.657, which differ by 0.005.", "The remaining notes are on the crystal's structure and ground state.", "Its volume ends 5% smaller than in the measured structure from which it began. The calculation leaves out thermal and zero-point expansion."]}, "run_times": {"this_property": ["HSE06 single point (44 atoms, 6 k-points): 30 s on 16 vCPUs (AMD EPYC).", "HSE06 DFPT permittivity and Born charges with their ground state (44 atoms, 6 k-points): 14 min on 32 vCPUs (AMD EPYC).", "r²SCAN DFPT permittivity and Born charges with their ground state (44 atoms, 6 k-points): 2.7 min on 16 vCPUs (AMD EPYC).", "r²SCAN DFPT permittivity and Born charges with their ground state (44 atoms, 16 k-points, further k-points of its own for the field's response): 51 s on 16 vCPUs (AMD EPYC).", "Together these used 8.5 vCPU-hours."]}}